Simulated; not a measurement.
{"formula": "Ca2HfZrO6", "space_group": "P2_1/c", "property": "point defect", "of": {"defect": "Ca vacancy"}, "method": {"name": "HSE06 supercell at one k-point, with the atoms held where r²SCAN left them after a search in PBEsol, and corrected for its size", "program": "VASP 6.6.1, with our DFT code for the band gap and the permittivities, and pydefect 0.10.1 for the correction", "known_error": "This sort of defect wasn't checked systematically, but donors' levels deeper than 0.1 eV were 0.3 eV from measured ones on average, and anion vacancies' 0.5 eV; it binds localised holes less deeply than our study in r²SCAN, by up to 2 eV in the widest gaps."}, "notes": ["Charges from +4 to −2 were calculated, in a supercell of 80 atoms whose images lie 11.1 Å apart. There, at one mean-value k-point, away from Γ, VASP relaxed 60 defect structures with PBEsol, and then, with r²SCAN, the best at each charge that the defect held. A relaxation stops, often at its first step in the second functional, once it is predicted to gain under 4 meV more in the first or 8 meV in the second, and that gain is counted. One that runs out of steps may have up to 50 meV left. The size correction (after Kumagai and Oba) uses a static permittivity of 27 to 45 by axis.", "Only the nearest neighbours are listed, so longer bonds may be left out.", "The remaining notes are on the crystal's structure and ground state.", "The gap in r²SCAN is typically 20 to 30% too narrow, by our tests."], "caution": "Some of these results are doubtful; see the notes after them.", "values": {"host_band_gap_eV": 5.86, "stable_charges": [4, 3, 2, -2], "further_charges_may_be_stable": true, "transition_levels": [{"charges": "+4/+3", "above_valence_band_eV": 0.09, "below_conduction_band_eV": 5.77}, {"charges": "+3/+2", "above_valence_band_eV": 0.46, "below_conduction_band_eV": 5.39}, {"charges": "+2/-2", "above_valence_band_eV": 1.23, "below_conduction_band_eV": 4.62}]}, "structure": {"cell": {"a": 5.567, "b": 5.753, "c": 9.737, "beta": 124.85}, "sites": [["Ca", "4e", 0.2367, 0.051, 0.7501], ["Hf", "2a", 0, 0, 0], ["Zr", "2d", 0.5, 0, 0.5], ["O", "4e", 0.1407, 0.2016, 0.4436], ["O", "4e", 0.2449, 0.6998, 0.444], ["O", "4e", 0.3549, 0.0401, 0.2489]], "relaxed_in": "r²SCAN", "starting_structure": "a calculated one from the Alexandria database"}, "ground_state": {"method": "r²SCAN", "program": "our DFT code", "energy_above_hull_meV_per_atom": 0, "magnetic_order": "none"}, "notes_on_the_results": {"notes": ["VASP then ran HSE06 on seven of the defect's structures and on the perfect cell, with the atoms held. Those are the states that were stable in r²SCAN or might become so, and the hybrid hasn't tested any other charge. The valence-band top is the perfect cell's highest level, moved by r²SCAN's step from its k-point to the true top, and the gap of 5.9 eV is HSE06's by our DFT code. These values leave out spin–orbit coupling, which narrows the ground state's gap by 0.03 eV.", "A hybrid can put a charge's structures and spins in another order than r²SCAN does, and tends to favour bonds between anions. So any other one that r²SCAN had relaxed was to be repeated too, if by r²SCAN's differences of energy it would come within 0.2 eV of being stable in HSE06, or within 0.8 eV where it has more such bonds than r²SCAN's choice. None came so near.", "As the Fermi level rises through the gap, the defect's charge goes from +4 to +3, then +2, then −2. (+4/+3) lies 0.09 eV above the valence-band top and 5.77 eV below the conduction-band bottom. (+3/+2) lies 0.46 eV above the valence-band top and 5.39 eV below the conduction-band bottom. (+2/−2) lies 1.23 eV above the valence-band top and 4.62 eV below the conduction-band bottom. It takes more than one electron at once (negative U), and there the charge +1 lies 0.04 eV higher, 0 lies 0.15 eV higher and −1 lies 0.21 eV higher.", "At a charge of −2, its 6 nearest O (at first 2.33 to 2.65 Å away) move about 0.2 Å outwards. At a charge of +2, one O atom nearby moves 2.8 Å, into the empty site, and then has 2 O at 1.47 Å. At a charge of +3, with one unpaired electron and 88% of the atoms' spin on three O, one O atom nearby moves 2.8 Å, into the empty site, and then has 2 O at 1.37 Å. At a charge of +4, one O atom nearby moves 2.8 Å, into the empty site, and then has 2 O at 1.47 Å, and 5 atoms have between them formed 3 O–O bonds of 1.47 to 1.52 Å.", "At a charge of +3, HSE06 leaves a force of 1.6 eV/Å, net of any in the perfect cell, on an atom, so that state might gain up to some tenths of an eV by relaxing. With self-interaction taken out, the study in r²SCAN traps a hole 1.30 eV from the valence-band top, at a charge of −1. Methods can differ by half an eV or more on such a carrier, even on one structure.", "Where this defect's charge is +4, +3 or +2, an atom has left its site, or a carrier lies some way off, so the defect has no clear centre. The size correction's point charge is then put at whichever of several places, among the defect's parts, makes the correction largest. One point charge describes so extended a defect only roughly, so those energies and their levels are less sure.", "At a charge of 0 or above, the vacancy's holes can bond the anions around it in many ways. So further starting structures brought those anions together, or moved one towards the empty site. The most promising new structures, if any, were also relaxed in r²SCAN, and count where it finds them clearly lower. A still lower one isn't ruled out. That near the valence-band top, and at so high a charge, (+4/+3) may not lie in the gap at all, given the error of the correction for the cell's size.", "In the study in r²SCAN, the last hole at a charge of +4 and +3 is bound hardly more deeply, if at all, than one that traps itself in the perfect crystal, which gains 0.66 eV with its self-interaction avoided. So it may belong or pass to the host, and those charges may not be stable. HSE06 often makes so wide a gap too narrow, by a few tenths of an eV or, in the widest, by over 2 eV, so levels may lie further from one edge or both than is given, and one just inside the true gap may be missed."]}, "run_times": {"this_property": ["Our DFT code, r²SCAN single point (20 atoms, 36 k-points): 16 s on 4 vCPUs (Intel Xeon).", "Our DFT code, HSE06 single point with band energies (20 atoms, 24 k-points, bands at 3 k-points): 71 s on 16 vCPUs (AMD EPYC).", "Our DFT code, r²SCAN single point with band energies (20 atoms, 72 k-points, bands at 4 k-points): 28 s on 4 vCPUs (Intel Xeon).", "Our DFT code, r²SCAN DFPT Γ-point phonons, permittivity and Born charges with their ground state (20 atoms, 36 k-points, further k-points of its own for the field's response): 61 s on 16 vCPUs (AMD EPYC).", "pydefect, finite-size charge corrections, 68 runs: 1 to 4 s each on 4 vCPUs (AMD EPYC), summing to 2.5 min.", "Its runs, timed or not, include those on the perfect crystal, and the semilocal search for the defect's structures."]}}